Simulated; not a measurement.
{"material": "amorphous Hf₅₅Mg₄₀La₅ oxide", "nominal_atomic_percent": {"Hf": 21.36, "La": 1.94, "Mg": 15.53, "O": 61.17}, "how_its_cells_were_made": "The learned potential PET-MAD-S 1.6 cooled 6 melts of about 100 atoms (starting temperature 4300 to 4500 K) at 96 to 99 K/ps, with its pressure corrected to DFT's, to 45% of their starting temperature, and then to 300 K in a few ps. VASP, in r²SCAN+rVV10 without spin, then relaxed each glass's atoms and volume at 0 K. Springs kept the hot anions from pairing. So fast a quench leaves more disorder than a real glass has, and the composition may really crystallise or unmix.", "cell": "Number 1 of 6. One cell's values scatter about the glass's.", "atoms_in_the_cell": {"Hf": 21, "La": 2, "Mg": 15, "O": 60}, "structure": {"method": "A learned potential's quench, last relaxed in r²SCAN+rVV10 by our DFT code.", "cubic_cell_side_angstrom": 10.629, "positions_angstrom": {"Hf": [[1.53, 10.58, 7.17], [3.18, 7.61, 1.43], [1.5, 7.39, 8.9], [6.37, 4.22, 10.28], [6.15, 2.68, 3.15], [9.13, 10.1, 8.72], [2.8, 2.4, 5.55], [0.79, 6.29, 3.57], [6.53, 0.48, 0.81], [3.53, 7.97, 5.68], [6.78, 5.7, 5.28], [9.47, 3.59, 4.27], [4.75, 1.57, 8.87], [3.54, 0.35, 2.91], [0.68, 9.5, 3.86], [7.42, 2.85, 6.76], [2.11, 3.5, 9.08], [1.36, 3.02, 2.28], [4.5, 5.33, 7.7], [5.37, 0.29, 5.72], [8.94, 5.19, 1.38]], "La": [[1.55, 10.62, 0.03], [6.48, 7.85, 10.27]], "Mg": [[8.33, 2.21, 9.7], [6.68, 8.37, 6.75], [10.25, 2.15, 7.38], [8.67, 7.95, 3.95], [9.8, 7.8, 6.53], [9.3, 0.56, 2.29], [8.64, 0.25, 5.46], [4.14, 9.06, 8.77], [3.63, 5.21, 3.57], [1.38, 5.32, 6.5], [6.13, 5.61, 2.43], [5.8, 8.43, 3.19], [9.61, 5.08, 8.62], [10.33, 8.13, 0.85], [1.22, 5.45, 0.46]], "O": [[7.92, 4.21, 3.08], [3.07, 7.01, 7.5], [1.89, 9.09, 5.85], [5.89, 1.51, 7.28], [0.3, 0.73, 8.71], [4.16, 7.76, 10.27], [7.16, 5.98, 0.79], [1.13, 1.73, 6.28], [1.3, 3.48, 0.29], [8.3, 3.64, 0.36], [0.2, 4.87, 5.0], [1.48, 7.48, 0.31], [10.37, 8.75, 9.58], [2.29, 5.5, 9.37], [7.61, 8.82, 8.45], [10.38, 2.12, 3.0], [5.1, 1.29, 2.0], [2.24, 9.33, 8.66], [8.48, 0.34, 10.55], [3.33, 9.6, 1.5], [2.52, 3.49, 3.85], [1.82, 8.07, 3.03], [8.04, 7.16, 6.02], [2.54, 6.29, 4.92], [5.25, 6.75, 6.16], [6.57, 9.26, 1.57], [7.01, 6.96, 3.64], [2.9, 3.98, 6.89], [2.76, 1.58, 9.25], [0.18, 6.55, 7.64], [2.38, 1.45, 1.67], [7.57, 1.49, 2.24], [5.86, 4.28, 6.68], [1.93, 0.45, 4.12], [0.39, 3.78, 8.1], [6.81, 1.86, 4.93], [4.62, 6.9, 2.59], [10.01, 5.84, 10.42], [6.99, 9.81, 5.47], [5.18, 10.44, 9.79], [8.46, 1.32, 7.93], [5.57, 3.95, 1.44], [4.42, 3.66, 9.1], [9.23, 2.16, 5.67], [10.58, 4.61, 2.49], [3.48, 0.84, 6.8], [8.24, 4.42, 5.7], [2.28, 5.65, 2.12], [5.84, 5.86, 9.07], [5.46, 4.56, 4.01], [0.16, 9.88, 1.8], [10.03, 9.81, 6.8], [6.33, 2.13, 10.05], [9.31, 9.95, 3.89], [4.39, 1.64, 4.41], [4.82, 9.19, 6.95], [10.51, 7.72, 4.73], [9.69, 7.02, 2.35], [7.98, 3.88, 8.49], [4.43, 9.45, 4.27]]}}, "density": {"method": "The volume that VASP's r²SCAN+rVV10 gave after the learned potential's quench.", "known_error": "It was 4% from the measured density (root mean square) in 45 oxide glasses and dense films.", "g_per_cm3": 7.4}, "thermal_conductivity": {"method": "Calculated by the harmonic theory of Allen and Feldman, in r²SCAN+rVV10 without spin, by our plane-wave PAW DFT code. That relaxed the cell's atoms again at its volume, to 0.003 eV/Å, and found its force constants by perturbation theory, at 500 eV and Γ. They were interpolated to 4×4×4 wavevectors, with the long-ranged forces of the Born charges. A mode's diffusivity sums its couplings to the others by the heat flux, and we gave that sum's delta function a Gaussian's standard deviation of 1.2 meV, which is four spacings of the lower half of the modes. The modes have Bose–Einstein statistics, and the structure is frozen at every temperature. Anharmonicity, the long free paths of sound waves, any electrons' heat and a film's interfaces are left out.", "known_error": "It usually reads low, and it failed its check on films. For about 55 bulk oxide glasses at room temperature, it gave a median 0.8 of the measured value, and 0.65 to 1.1 for eight in ten. About a quarter of those were measured as diffusivities, which we multiplied by our own heat capacities. For 19 oxide and nitride films the median was 0.8 too, but that range was 0.5 to 1.6, and it predicted the changes between one laboratory's films no better than assuming none. In–Zn and In–Ga–Zn oxides read 0.45 to 0.75, and no oxide of Hf or Zr could be checked. Other temperatures are nearly unchecked, and the cold values can be much lower still, as Si₃N₄'s was at 100 K.", "cautions": ["Some of these results are doubtful; see the notes after them."], "at_300_k_w_per_m_k": 0.858, "along_x_y_and_z_at_300_k_w_per_m_k": [0.852, 0.847, 0.875], "by_temperature_w_per_m_k": {"100 K": 0.405, "150 K": 0.575, "200 K": 0.703, "250 K": 0.794, "300 K": 0.858, "400 K": 0.936, "500 K": 0.979, "600 K": 1.0}, "notes_on_the_results": {"cautions": ["In this cell, some interpolated modes away from Γ are imaginary, and are left out."]}}, "dielectric_response": {"method": "Perturbation theory in r²SCAN+rVV10 by our DFT code, on a shifted 2×2×2 mesh, with the ions' part from the harmonic modes at Γ. One soft mode can dominate that part in a cell.", "known_error": "These weren't themselves checked against measurements. In 356 oxide cells both constants were a median 2% above those of a method in VASP, whose static constant erred by about 25% against measured oxides. That one was 1.6 to 1.8 times too high for five of nine films with much La or Zr, and only 0.4 to 0.6 of the four highest measured constants, those of Nb₂O₅, SrTa₂O₆, LaLuO₃ and a bismuth borate.", "electronic_dielectric_constant": 3.9, "static_dielectric_constant": 21.7, "mean_born_charges_e": {"Hf": 4.83, "La": 4.24, "Mg": 2.08, "O": -2.35}}, "run_times": ["r²SCAN+rVV10 relaxation, perturbation theory with a field and Allen–Feldman sums in our DFT code (98 atoms): 686 s on 16 vCPUs (AMD EPYC)."]}